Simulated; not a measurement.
{"formula": "MnRhPdGe", "space_group": "I-4m2", "property": "magnetocrystalline anisotropy and orbital moments", "method": {"name": "r²SCAN with spin–orbit coupling, in the projected form, by second variation, summed by tetrahedra, without the spins' canting", "program": "dft", "known_error": "On 20 ferromagnetic metals in our tests, given their measured structures and orders, it had the measured easy direction for 16 and the anisotropy constant within a factor of two for 10, but another order can reverse its sign. r²SCAN has no unique form for spins that can tilt. On 60 random magnets with small cells, in the DFT code but with smearing, older PAW data and coarser k-meshes, the spin–orbit part in its multicollinear form, which we trust less, differed from the projected form's by a median of 21%, and had the other sign for 6."}, "notes": ["In the calculated order, spins are opposed in half of the Mn–Mn pairs at 4.26 Å and in all at 4.46 Å. The real crystal's pattern can be another.", "The remaining notes are on the crystal's structure and ground state.", "r²SCAN can give a metal moments that are too large, or that the real one lacks, and can choose the wrong order."], "caution": "The crystal's structure or ground state is in some doubt; see the notes after the results.", "values": {"anisotropy_constant_MJ_per_m3": 0.32, "anisotropy_energy_meV_per_magnetic_atom": 0.11, "easy_axis": "c", "direction_is_clear_of_the_k_point_error": true, "orbital_moments_μB": {"spins along c": {"Mn": 0.017}, "spins along a": {"Mn": 0.022}}}, "structure": {"cell": {"a": 4.46, "c": 5.732}, "sites": [["Mn", "2a", 0, 0, 0], ["Rh", "2c", 0, 0.5, 0.25], ["Pd", "2d", 0, 0.5, 0.75], ["Ge", "2b", 0, 0, 0.5]], "relaxed_in": "r²SCAN", "starting_structure": "a calculated one from the Alexandria database"}, "ground_state": {"method": "r²SCAN", "program": "dft", "energy_above_hull_meV_per_atom": 95, "magnetic_order": "antiferromagnetic"}, "notes_on_the_results": {"notes": ["Spin–orbit coupling is added to the collinear state by second variation. In r²SCAN the spin moments within atomic spheres are Mn ±3.99 μB.", "The easy axis is c. Spins at right angles to it, along a, cost 0.114 meV per magnetic atom more, so K = 0.321 MJ/m³, to within about 0.022 from the k-points and how they are summed.", "In meV per magnetic atom, the energy along a less that along c is made of +0.095 from spin–orbit coupling in second variation with smearing, +0.008 from removing the smearing and +0.012 from the dipolar fields between the atoms (without a sample's shape). Half the change in each element's spin–orbit energy is Mn −0.016, Rh +0.104, Pd −0.016, Ge +0.021. That splits what two elements cause together equally between them, and would add up to the first part if second order were exact.", "Orbital moments are means over a site's atoms, projected on orthogonalised (Löwdin) atomic orbitals, in second variation, and positive where parallel to the atom's spin.", "The dipolar part is summed over the spin density of the run without spin–orbit coupling. It leaves out each atom's field on itself, taking an atom to be all the points that lie nearest to it.", "In its projected form, r²SCAN sees the spin density only along the direction that is being tested, so a tilt of the spins away from that direction has no exchange field. Symmetry lets the spins cant when they lie along some of these directions. The projected form leaves out the energy of that canting, which can exceed the whole anisotropy, and reverse its sign.", "The finest k-mesh has 1,728 points. The directions' energies are summed on it by tetrahedra, which have no smearing but converge more slowly with the k-mesh. The density, the spin and orbital moments and the elements' shares have a Gaussian smearing of 0.1 eV. The PAW data and the cutoff, of 528 eV, are the defaults of the DFT code.", "The anisotropy is for 0 K, and includes the dipolar energy. We haven't tested the orbital moments against measurements. The anisotropy belongs to the distorted crystal, and can be quite different in space group F-43m, with which the relaxation began.", "The remaining notes are on the crystal's structure and ground state.", "The crystal's relaxation began in space group F-43m with 4 atoms in the primitive cell, and didn't keep that symmetry.", "Against the structure on which the magnetic orders were first compared, the lowest one's relaxation strains the crystal by up to 6.4%."]}, "run_times": {"this_property": ["r²SCAN single point (16 atoms, 6×6×6 k-mesh, spin-polarised): 58 s on 8 vCPUs (Intel Xeon).", "NumPy and SciPy, dipolar sum over the spin density: 10 s on 8 vCPUs (Intel Xeon).", "r²SCAN single point with force-theorem magnetic anisotropy, continued from the converged state (16 atoms, 6×6×6 k-mesh, 12×12×12 k-mesh for the non-self-consistent bands, spin-polarised): 12 min on 8 vCPUs (Intel Xeon).", "Together these used 1.7 vCPU-hours."]}}